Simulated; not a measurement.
{"formula": "P3BrCl14", "space_group": "I4/m", "property": "band gap", "method": {"name": "HSE06, without phonons or spin–orbit coupling, but for the values that name the coupling", "program": "dft", "known_error": ""}, "notes": ["The change that spin–orbit coupling makes to the gap is from HSE06 made self-consistent with it.", "Coordinates of k are in the reciprocal axes of the conventional cell."], "structure": {"cell": {"a": 8.669, "c": 12.055}, "sites": [["P", "2a", 0, 0, 0], ["P", "4d", 0, 0.5, 0.25], ["Br", "2b", 0, 0, 0.5], ["Cl", "4e", 0, 0, 0.1776], ["Cl", "8h", 0.1083, 0.2248, 0], ["Cl", "16i", 0.0503, 0.3221, 0.3434]], "relaxed_in": "r²SCAN+rVV10", "starting_structure": "a calculated one from the Materials Project"}, "values": {"band_gap_eV": 2.84, "gap_type": "indirect", "valence_top_at": "zone-boundary point k = (0.5, 0.5, 0.5)", "conduction_bottom_at": "Γ", "least_direct_gap_eV": 2.94, "least_direct_gap_at": "Γ", "band_gap_with_spin_orbit_eV": 2.71, "valence_top_with_spin_orbit_at": "zone-boundary point k = (0.5, 0.5, 0)", "least_direct_gap_with_spin_orbit_eV": 2.79}, "ground_state": {"method": "r²SCAN+rVV10", "program": "dft", "energy_above_hull_meV_per_atom": 0, "band_gap_eV": 2.14, "magnetic_order": "none"}, "notes_on_the_results": {"notes": ["The remaining notes are on the crystal's structure and ground state.", "The crystal's relaxation began in space group I4 with 18 atoms in the primitive cell, and ended within 0.03 Å of the higher symmetry of space group I4/m."]}, "run_times": {"this_property": ["HSE06 single point with band energies, 2 runs (18 atoms): 21 s (2×2×2 k-mesh, bands at 4 k-points) and 53 s (3×3×3 k-mesh, bands at 7 k-points) on 16 vCPUs (Intel Xeon).", "r²SCAN+SOC single point with band energies (18 atoms, 16 k-points, with a search for the band edges over many further k-points): 12 s on 16 vCPUs (Intel Xeon).", "HSE06+SOC single point with band energies (18 atoms, 2×2×2 k-mesh, bands at 1 k-point): 71 s on 16 vCPUs (Intel Xeon).", "r²SCAN single point, 2 runs (18 atoms): 17 s (3×3×3 k-mesh) and 24 s (108 k-points) on 4 vCPUs (Intel Xeon).", "r²SCAN single point with band energies, 3 runs (18 atoms, 3×3×3 k-mesh): from 8 s (bands at 53 k-points) to 10 s (bands at 30 k-points) on 16 vCPUs (Intel Xeon), summing to 27 s.", "Together these used 52 vCPU-minutes."]}}